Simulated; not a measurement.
{"material": "Au₃Zn on AlGaN₂(000-1)", "family": "contacts to nitride semiconductors", "design": {"semiconductor": "AlGaN2", "face": "(000-1)", "contact": "Au3Zn"}, "name": "Au₃Zn on AlGaN₂(000-1)", "semiconductor": "AlGaN2", "semiconductor_face": "(000-1)", "contact": "Au3Zn", "contact_structure": "relaxed from COD 1510522", "contact_space_group": "Cmce", "spin": "none, so any magnetic order is left out", "terminating_element": null, "segregated_element": null, "method": "Periodic cells of alternating semiconductor and contact, each with two interfaces and its own orientation of the contact, which takes the strain. The learned potential PET-MAD chose each cell's endings and arrangement. Our DFT code then relaxed all but the semiconductor's middle in r²SCAN (PAW, 480 eV). A barrier joins r²SCAN's Fermi level to the bulk's HSE06 band edges through the electrostatic potential in that middle, with spin–orbit coupling in the valence edge. It is the named face's, and the interface energy is the mean of that face's and the opposite one's. The interface energy is against the bulk semiconductor and the strained contact, whose strain energy is the learned potential's, at the chemical potentials given, which are in the middle of any range that is left free, and against the pure element for any added atoms. That with no reservoir has each cell at the potentials that favour it least, of those that the two crystals allow with the difference between the two mixed elements held as given. A relaxation has settled once its forces are under 0.12 eV/Å and the next step promises under 0.03 eV, or once they are under 0.35 eV/Å and two steps have gained under 0.03 eV.", "check_against_measurements": {"summary": "This method failed its comparison with measurements on such contacts. Against published electron barriers of 13 contacts on GaN and AlN, it was 1.16 eV off (root mean square), though studies of n-type and p-type layers differ by more than that among themselves. Within one study, the difference between two contacts was 1.00 eV off, which is worse than the 0.42 eV of predicting none. AlGaN₂, BN, most compounds and interface energies are unchecked. That comparison came before the search was made to favour stoichiometric faces, and a rerun of most of its cases was still worse than predicting none. The calculated gaps of GaN and AlN are 3.15 and 5.61 eV, against a measured 3.43 (Liu et al., MRS Proceedings) and 6.02 (Physical Review B 82, 075208, 2010). So these values are this method's, and aren't known to be a real contact's.", "properties": {}}, "notes": ["with one cell, the barrier is that of the arrangement found, and another search could give a different one", "across this face the ordered alloy is a stack of pure planes, and each face is tried with only three of its four endings, so which parent compound's layer the contact meets, and a surplus of up to a plane, needn't be a preference", "on this polar face the barrier is rough, as the potential's slope in the semiconductor's middle is followed in a straight line to the face", "every interface is clean and at 0 K; the search lets the outer 3 to 4 Å of each crystal mix, which for a reactive metal can take up most or all of the contact, as that may be only 11 Å thick", "the search is short and can miss the lowest arrangement, and the barriers have no image lowering or band bending", "the k-mesh is shifted to leave out the zone's centre, so states at a band's very edge aren't sampled; a negative barrier means that the Fermi level lies in the band, and its size is rough", "VASP supplied the band edges' small steps from the k-mesh to the true extrema, and the spin–orbit shift", "the two mixed elements' chemical potentials differ as the energies of formation of AlN and GaN do, or as nearly as the contact allows", "in choosing the cells, any more or less N than a stoichiometric face has was priced at whichever end of the semiconductor's range of chemical potentials favours it least", "AlGaN₂ is an ordered crystal, which stands for the alloy with equal parts", "the search could add or remove outer atoms, so the element that meets the contact needn't be the one that usually ends this face"], "caution": "Some of these results are doubtful; see the notes after them.", "electron_barrier_eV": 2.57, "hole_barrier_eV": 1.61, "hse06_band_gap_eV": 4.18, "interface_energy_J_per_m2": 1.36, "interface_energy_with_no_reservoir_J_per_m2": 1.46, "values_are": "means over the cells", "cells_without_a_result": 0, "barrier_standard_error_eV": 0.27, "barrier_standard_error_is": "from the 0.27 eV by which such a contact's cells usually scatter", "chemical_potentials_against_the_elements_eV": {"Al": -2.6, "Ga": -0.65, "N": -0.65, "Au": -0.1, "Zn": -0.31}, "cells": [{"contact_face": "(001)", "contact_strains_percent": [-3.9, -5.3], "area_angstrom2": 42.8, "formula": "Al25Au25Ga20N45Zn10", "electron_barrier_eV": 2.57, "hole_barrier_eV": 1.61, "interface_energy_J_per_m2": 1.36, "rough_electron_barrier_at_the_opposite_face_eV": 1.24, "k_mesh": [6, 4, 1], "largest_force_eV_per_angstrom": 0.116, "relaxation_settled": true, "thickest_mixed_layer_angstrom": 0.0, "contact_atoms": 35, "contact_atoms_over_3.6_angstrom_from_the_semiconductors": 24, "structure_from_the_learned_potential": {"lattice_angstrom": [[4.718, 2.724, 0.0], [-6.291, 5.448, 0.0], [-2.582, -1.241, 37.161]], "species": ["Au", "Zn", "Au", "Au", "Zn", "Au", "Au", "Au", "Au", "Au", "Zn", "Al", "Al", "Al", "Al", "N", "N", "N", "N", "N", "Al", "Ga", "Ga", "Ga", "Ga", "N", "N", "N", "N", "N", "Ga", "Al", "Al", "Al", "Al", "Al", "N", "N", "N", "N", "N", "Ga", "Ga", "Ga", "Ga", "Ga", "N", "N", "N", "N", "N", "Al", "Al", "Al", "Al", "Al", "N", "N", "N", "N", "N", "Ga", "Ga", "Ga", "Ga", "Ga", "N", "N", "N", "N", "N", "Al", "Al", "Al", "Al", "Al", "N", "N", "N", "N", "N", "Ga", "Ga", "Ga", "Ga", "Ga", "N", "N", "N", "N", "N", "Al", "Al", "Al", "Al", "Al", "N", "N", "N", "N", "N", "Zn", "Zn", "Zn", "Au", "Au", "Au", "Au", "Au", "Au", "Zn", "Au", "Zn", "Au", "Au", "Au", "Au", "Au", "Zn", "Zn", "Au", "Au", "Au", "Au", "Au"], "cartesian_positions_angstrom": [[-3.14, 7.03, -17.044], [-1.428, 6.188, -15.305], [0.866, 1.836, -15.347], [-3.954, 4.882, -15.404], [3.272, 3.326, -15.082], [-3.35, 6.375, -12.892], [1.554, 3.434, -12.936], [-1.072, 7.897, -13.023], [-0.869, 2.2, -12.894], [-0.754, 5.06, -12.9], [-3.135, 3.599, -13.254], [-3.139, 5.48, -10.489], [-1.545, 2.706, -10.484], [-1.569, 8.165, -10.489], [1.576, 2.729, -10.46], [-3.141, 3.634, -9.991], [1.567, 0.911, -9.911], [3.154, 3.62, -9.901], [0.004, 3.629, -9.878], [-1.568, 6.359, -9.889], [-0.018, 5.432, -10.471], [1.569, 0.907, -7.913], [3.148, 3.627, -7.91], [-1.572, 6.358, -7.906], [0.001, 3.63, -7.9], [0.006, 5.452, -7.29], [1.574, 2.72, -7.278], [0.001, 0.0, -7.276], [-1.581, 2.724, -7.292], [-3.147, 5.442, -7.294], [-3.145, 3.633, -7.942], [-3.145, 5.444, -5.375], [-1.575, 2.725, -5.375], [0.004, 5.45, -5.374], [0.001, -0.0, -5.368], [1.575, 2.723, -5.369], [-4.716, 6.354, -4.819], [-3.145, 3.631, -4.819], [-1.573, 6.353, -4.822], [3.146, 3.633, -4.819], [-0.001, 3.631, -4.823], [-4.718, 6.356, -2.846], [-3.145, 3.632, -2.846], [-1.573, 6.356, -2.846], [3.145, 3.632, -2.846], [0.0, 3.632, -2.846], [-3.145, 5.448, -2.178], [-1.573, 2.724, -2.178], [0.0, 5.448, -2.178], [0.0, 0.0, -2.178], [1.573, 2.724, -2.178], [-3.145, 5.448, -0.286], [-1.573, 2.724, -0.286], [0.0, 5.448, -0.286], [0.0, 0.0, -0.286], [1.573, 2.724, -0.286], [-4.718, 6.356, 0.286], [-3.145, 3.632, 0.286], [-1.573, 6.356, 0.286], [3.145, 3.632, 0.286], [0.0, 3.632, 0.286], [-4.718, 6.356, 2.252], [-3.145, 3.632, 2.252], [-1.573, 6.356, 2.252], [3.145, 3.632, 2.252], [0.0, 3.632, 2.252], [-3.145, 5.448, 2.919], [-1.573, 2.724, 2.919], [0.0, 5.448, 2.919], [0.0, 0.0, 2.919], [1.573, 2.724, 2.919], [-3.145, 5.447, 4.812], [-1.571, 2.725, 4.818], [0.0, 5.45, 4.815], [0.002, 0.0, 4.815], [1.574, 2.724, 4.817], [-4.715, 6.352, 5.388], [-3.148, 3.634, 5.389], [-1.576, 6.355, 5.39], [3.148, 3.63, 5.384], [0.001, 3.636, 5.383], [-1.577, 6.354, 7.352], [-4.714, 6.35, 7.352], [-3.15, 3.64, 7.354], [0.002, 3.64, 7.347], [3.152, 3.631, 7.35], [-1.576, 2.73, 7.988], [1.572, 2.72, 7.991], [-1.566, 8.164, 8.017], [-0.005, 5.457, 8.019], [-3.144, 5.452, 8.044], [-1.565, 2.729, 9.88], [1.575, 2.727, 9.884], [-1.566, 8.164, 9.914], [-0.003, 5.449, 9.918], [-3.145, 5.451, 9.948], [3.151, 3.635, 10.369], [0.005, 3.628, 10.4], [1.566, 0.916, 10.48], [-3.142, 3.624, 10.47], [-1.57, 6.356, 10.534], [1.351, 1.188, 12.38], [-3.033, 3.31, 12.366], [-1.608, 6.353, 12.49], [3.172, 3.691, 12.522], [-0.035, 3.698, 12.599], [2.94, 1.517, 14.374], [0.185, 5.903, 14.464], [-2.117, 4.463, 14.47], [0.474, 0.325, 14.67], [0.196, 3.046, 15.092], [-2.102, 1.603, 15.064], [-3.969, 4.931, 16.534], [-1.668, 6.432, 16.853], [1.836, 2.096, 16.941], [-1.628, 3.554, 17.226], [0.762, 4.844, 17.199], [-0.571, 0.902, 17.51], [-1.124, 5.346, 19.298], [-2.157, 1.798, 19.405], [-3.631, 4.164, 19.183], [0.361, 3.034, 19.405], [2.995, 1.552, 19.397], [0.674, 4.991, 21.556], [-1.622, 3.497, 21.516]]}, "structure_relaxed_in_r2scan": {"lattice_angstrom": [[4.718, 2.724, 0.0], [-6.291, 5.448, 0.0], [-2.58, -1.282, 37.198]], "species": ["Au", "Zn", "Au", "Au", "Zn", "Au", "Au", "Au", "Au", "Au", "Zn", "Al", "Al", "Al", "Al", "N", "N", "N", "N", "N", "Al", "Ga", "Ga", "Ga", "Ga", "N", "N", "N", "N", "N", "Ga", "Al", "Al", "Al", "Al", "Al", "N", "N", "N", "N", "N", "Ga", "Ga", "Ga", "Ga", "Ga", "N", "N", "N", "N", "N", "Al", "Al", "Al", "Al", "Al", "N", "N", "N", "N", "N", "Ga", "Ga", "Ga", "Ga", "Ga", "N", "N", "N", "N", "N", "Al", "Al", "Al", "Al", "Al", "N", "N", "N", "N", "N", "Ga", "Ga", "Ga", "Ga", "Ga", "N", "N", "N", "N", "N", "Al", "Al", "Al", "Al", "Al", "N", "N", "N", "N", "N", "Zn", "Zn", "Zn", "Au", "Au", "Au", "Au", "Au", "Au", "Zn", "Au", "Zn", "Au", "Au", "Au", "Au", "Au", "Zn", "Zn", "Au", "Au", "Au", "Au", "Au"], "cartesian_positions_angstrom": [[-3.141, 7.088, -17.098], [-1.456, 6.227, -15.292], [0.78, 1.852, -15.424], [-3.951, 4.946, -15.424], [3.226, 3.258, -15.049], [-3.27, 6.357, -12.868], [1.511, 3.28, -12.952], [-1.074, 7.991, -13.04], [-1.002, 2.232, -12.916], [-0.599, 5.098, -12.93], [-3.11, 3.724, -13.195], [-3.147, 5.48, -10.482], [-1.544, 2.703, -10.488], [-1.566, 8.156, -10.519], [1.577, 2.72, -10.474], [-3.141, 3.632, -9.977], [1.56, 0.908, -9.895], [3.156, 3.612, -9.904], [0.007, 3.624, -9.877], [-1.567, 6.354, -9.887], [-0.017, 5.428, -10.489], [1.567, 0.905, -7.924], [3.151, 3.622, -7.929], [-1.57, 6.356, -7.923], [0.004, 3.628, -7.916], [0.009, 5.45, -7.284], [1.578, 2.72, -7.272], [0.001, -0.003, -7.269], [-1.578, 2.72, -7.289], [-3.145, 5.439, -7.289], [-3.143, 3.629, -7.957], [-3.145, 5.443, -5.382], [-1.575, 2.722, -5.381], [0.004, 5.448, -5.38], [0.001, -0.002, -5.372], [1.575, 2.722, -5.373], [-4.715, 6.353, -4.815], [-3.144, 3.63, -4.816], [-1.572, 6.352, -4.818], [3.146, 3.632, -4.814], [-0.001, 3.63, -4.819], [-4.718, 6.356, -2.846], [-3.145, 3.632, -2.846], [-1.573, 6.356, -2.846], [3.145, 3.632, -2.846], [0.0, 3.632, -2.846], [-3.145, 5.448, -2.178], [-1.573, 2.724, -2.178], [0.0, 5.448, -2.178], [0.0, 0.0, -2.178], [1.573, 2.724, -2.178], [-3.145, 5.448, -0.286], [-1.573, 2.724, -0.286], [0.0, 5.448, -0.286], [0.0, 0.0, -0.286], [1.573, 2.724, -0.286], [-4.718, 6.356, 0.286], [-3.145, 3.632, 0.286], [-1.573, 6.356, 0.286], [3.145, 3.632, 0.286], [0.0, 3.632, 0.286], [-4.718, 6.356, 2.252], [-3.145, 3.632, 2.252], [-1.573, 6.356, 2.252], [3.145, 3.632, 2.252], [0.0, 3.632, 2.252], [-3.145, 5.448, 2.919], [-1.573, 2.724, 2.919], [0.0, 5.448, 2.919], [0.0, 0.0, 2.919], [1.573, 2.724, 2.919], [-3.146, 5.448, 4.813], [-1.573, 2.727, 4.818], [-0.001, 5.451, 4.815], [0.001, 0.0, 4.815], [1.574, 2.725, 4.818], [-4.716, 6.354, 5.387], [-3.148, 3.637, 5.388], [-1.576, 6.356, 5.386], [3.148, 3.633, 5.38], [0.001, 3.638, 5.38], [-1.579, 6.355, 7.351], [-4.713, 6.351, 7.354], [-3.151, 3.644, 7.356], [0.001, 3.643, 7.344], [3.152, 3.632, 7.344], [-1.575, 2.73, 7.98], [1.573, 2.724, 7.981], [-1.568, 8.166, 8.01], [-0.006, 5.46, 8.016], [-3.143, 5.454, 8.046], [-1.561, 2.728, 9.872], [1.571, 2.736, 9.874], [-1.573, 8.168, 9.91], [-0.007, 5.452, 9.919], [-3.147, 5.455, 9.96], [3.146, 3.638, 10.375], [0.003, 3.634, 10.393], [1.56, 0.924, 10.468], [-3.138, 3.624, 10.464], [-1.57, 6.365, 10.544], [1.28, 1.225, 12.353], [-3.005, 3.247, 12.349], [-1.59, 6.367, 12.5], [3.167, 3.675, 12.526], [0.006, 3.672, 12.587], [2.875, 1.479, 14.331], [0.229, 5.919, 14.429], [-2.071, 4.478, 14.403], [0.443, 0.249, 14.605], [0.212, 3.046, 15.082], [-2.076, 1.614, 15.08], [-4.017, 4.949, 16.568], [-1.696, 6.414, 16.816], [1.878, 2.142, 16.916], [-1.663, 3.556, 17.203], [0.712, 4.879, 17.19], [-0.506, 0.911, 17.503], [-1.128, 5.349, 19.302], [-2.118, 1.836, 19.392], [-3.62, 4.161, 19.23], [0.395, 3.053, 19.394], [3.009, 1.571, 19.378], [0.646, 4.973, 21.539], [-1.651, 3.497, 21.554]]}}], "notes_on_the_results": {"notes": ["the search could add or remove atoms at the chemical potentials given, as if from a reservoir, and the interface energy includes what that gained; had the two crystals been their only source, with pure elements left over or the alloy's proportions shifted, the same cells would give 1.46 J/m², or less if those elements reacted in turn", "in cell 1 the thin contact has sheared, changed its structure or lost its order, as most atoms in its middle have left its crystal's sites, and the interface energy includes what that gained"]}, "run_times": ["structure search with the learned potential PET-MAD (125 atoms): 767 s on 16 vCPUs (AMD EPYC).", "r²SCAN relaxation in our DFT code (125 atoms): 152 s on 16 vCPUs (AMD EPYC).", "r²SCAN single point in our DFT code (125 atoms): 466 s on 16 vCPUs (AMD EPYC)."]}